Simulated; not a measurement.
{"formula": "Pd3(AsO4)2", "space_group": "P-1", "property": "lattice thermal conductivity", "of": {"temperature_K": 600}, "method": {"name": "the phonons' Boltzmann equation with three-phonon, four-phonon and isotope scattering, and wave-like tunnelling between branches, on forces from r²SCAN", "program": "The DFT code, phono3py 4.13 and FourPhonon 1.3, with our own scripts for the force constants", "known_error": "In our test of r²SCAN near 300 K on 44 crystals that are bonded in three dimensions, it lay typically 13% above single crystals' measured values and 50% above polycrystals', and one in ten was off by a factor of 2."}, "notes": ["The crystal is taken as perfectly ordered, and any mixing of its elements on one kind of site, as in a solid solution, would usually lower the conductivity, and greatly if their masses differ widely.", "The conductivity is a mean over directions, for the perfect lattice as it is at 0 K, whether or not that survives to this temperature.", "The force constants were fitted to the forces in 142 randomly displaced supercells, with Born charges found by perturbation theory with r²SCAN.", "The strongest bonds set the cubic forces' share, which says little of a loosely held atom.", "The carriers' medians are weighted by the heat that each mode carries, and that of the free path needn't be the product of the other two. These medians follow whichever modes still carry the heat, so more scattering can raise them.", "The carriers' speed along a direction is only its part that way, and the figures that name no direction are of the mean.", "Branches are counted from the lowest at each wavevector.", "The phonons' mesh has 567 wavevectors, and a listed mode's share of the heat is that of all its equivalent wavevectors together. The modes nearest Γ also stand for the longer waves that the mesh misses, so their shares, and those of the lowest frequencies, depend on the mesh. The four-phonon rates are sampled at random, so the lifetime and share of a mode that is scattered mostly that way can be far off.", "Tunnelling between branches is in the conductivity, and is left out of the shares of the heat and of the medians.", "An element's sites are numbered in the order in which the structure lists them.", "Wavevectors q are in the reciprocal axes of the conventional cell."], "caution": "The crystal's structure or ground state is in some doubt; see the notes after the results.", "structure": {"cell": {"a": 5.269, "b": 6.293, "c": 6.382, "alpha": 75.84, "beta": 88.47, "gamma": 64.9}, "sites": [["Pd", "1a", 0, 0, 0], ["Pd", "2i", 0.253, 0.182, 0.3327], ["As", "2i", 0.3353, 0.3143, 0.7938], ["O", "2i", 0.1392, 0.5908, 0.6369], ["O", "2i", 0.1648, 0.2322, 0.0152], ["O", "2i", 0.3542, 0.7026, 0.1326], ["O", "2i", 0.3597, 0.0973, 0.6572]], "relaxed_in": "r²SCAN", "starting_structure": "a calculated one from the Open Quantum Materials Database"}, "values": {"conductivity_W_per_m_K": 4.5, "conductivity_by_axis_W_per_m_K": {"a": 5.2, "b": 2.7, "c": 3.8}, "principal_conductivities_W_per_m_K": [1.9, 3.8, 8.0], "isotopically_pure_conductivity_W_per_m_K": 4.5, "conductivity_in_100_nm_grains_W_per_m_K": 3.3, "conductivity_by_axis_within_one_100_nm_grain_W_per_m_K": {"a": 3.7, "b": 2.0, "c": 2.9}, "frequency_below_which_heat_is_carried_in_100_nm_grains_cm-1": {"50%": 61, "90%": 166}, "percent_of_heat_by_the_lowest_three_branches_in_100_nm_grains": 71, "lattice_thermal_diffusivity_mm2_per_s": 1.7, "isochoric_heat_capacity_MJ_per_m3_K": 2.65, "heat_carriers": {"median_free_path_nm": 29, "median_speed_km_per_s": 2.6, "median_lifetime_ps": 9.2, "percent_of_heat_capacity_that_carries_half_the_heat": 0.83}, "heat_carriers_along_the_best_direction": {"median_speed_km_per_s": 2.5, "median_lifetime_ps": 9.3, "percent_of_heat_capacity_that_carries_half_the_heat": 0.43}, "heat_carriers_along_the_worst_direction": {"median_speed_km_per_s": 1.3, "median_lifetime_ps": 10.0, "percent_of_heat_capacity_that_carries_half_the_heat": 0.65}, "frequency_below_which_heat_is_carried_cm-1": {"50%": 50, "90%": 140}, "percent_of_heat_by_frequency_cm-1": {"0 to 20": 8, "20 to 40": 29, "40 to 60": 25, "60 to 80": 14, "80 to 100": 7, "100 to 120": 5, "120 to 140": 3, "140 to 160": 2, "160 to 180": 2, "180 to 200": 1, "over 200": 5}, "percent_of_heat_by_branch": {"1": 19, "2": 29, "3": 31, "4": 3, "5": 3, "6": 2, "7 to 39": 12}, "modes_that_carry_the_most_heat": [{"branch": 3, "at": "q = (0, 1/9, 0)", "equivalent_wavevectors": 2, "frequency_cm-1": 36, "speed_km_per_s": 6.5, "lifetime_ps": 30, "percent_of_heat": 3.9}, {"branch": 2, "at": "q = (0, 0, 1/7)", "equivalent_wavevectors": 2, "frequency_cm-1": 21, "speed_km_per_s": 4.1, "lifetime_ps": 52, "percent_of_heat": 3.2}, {"branch": 3, "at": "q = (1/9, 1/9, 0)", "equivalent_wavevectors": 2, "frequency_cm-1": 27, "speed_km_per_s": 4.8, "lifetime_ps": 34, "percent_of_heat": 2.7}, {"branch": 3, "at": "q = (1/9, 0, 0)", "equivalent_wavevectors": 2, "frequency_cm-1": 50, "speed_km_per_s": 6.6, "lifetime_ps": 16, "percent_of_heat": 2.4}, {"branch": 2, "at": "q = (0, 1/9, 0)", "equivalent_wavevectors": 2, "frequency_cm-1": 14, "speed_km_per_s": 2.5, "lifetime_ps": 98, "percent_of_heat": 1.9}, {"branch": 2, "at": "q = (0, 1/9, 1/7)", "equivalent_wavevectors": 2, "frequency_cm-1": 29, "speed_km_per_s": 4.2, "lifetime_ps": 27, "percent_of_heat": 1.7}, {"branch": 2, "at": "q = (1/9, 1/9, 0)", "equivalent_wavevectors": 2, "frequency_cm-1": 17, "speed_km_per_s": 2.6, "lifetime_ps": 64, "percent_of_heat": 1.5}, {"branch": 3, "at": "q = (1/9, 1/9, 1/7)", "equivalent_wavevectors": 2, "frequency_cm-1": 52, "speed_km_per_s": 5.4, "lifetime_ps": 13, "percent_of_heat": 1.2}], "heat_capacity_weighted_anharmonic_linewidth_percent_of_frequency": 4.0, "cubic_forces_at_classical_thermal_displacements_percent_of_harmonic": 24, "four_phonon_percent_of_heat_carrying_phonons_scattering": 25, "tunnelling_percent_of_conductivity": 9}, "ground_state": {"method": "r²SCAN", "program": "dft", "energy_above_hull_meV_per_atom": 72, "magnetic_order": "none"}, "notes_on_the_results": {"notes": ["The direction of the lowest principal value lies 38° from b.", "The conductivity would be 33% higher without four-phonon scattering, and 1% lower in the relaxation-time approximation.", "Our own correction for the longest sound waves, which phono3py's mesh samples poorly, gives 13% of the conductivity.", "The grains' walls are taken to scatter every phonon. The conductivity in grains includes 0.40 W/(m K) of tunnelling, which was calculated again with the walls' scattering added to the modes' widths. The values by axis within one grain include tunnelling.", "Tunnelling isn't calculated again for the mean values without four-phonon scattering and with one isotope of each element, but is held at 0.40 W/(m K).", "By the fitted force constants, the lowest optical mode at Γ is 103 cm⁻¹, with 57% of its kinetic energy on Pd (57% on Pd2), 32% on O (17% on O3 and 10% on O2) and 11% on As; and the lowest mode of the waves that double the cell, at q = (1/2, 1/2, 1/2), is 38 cm⁻¹, with 63% of its kinetic energy on Pd (43% on Pd2 and 19% on Pd1), 25% on O and 12% on As. Under 40 cm⁻¹ the fit can be off by tens of cm⁻¹, and can hide a weak instability. A mode can be low because its atoms are heavy, so these shares needn't show which atom is held most loosely.", "A separate calculation of its harmonic spectrum, by frozen waves, found no imaginary mode at its own wavevectors.", "The remaining notes are on the crystal's structure and ground state.", "In our tests on compounds of Rh, Ir, Pd, Pt or Au with oxygen or a halogen, so narrow a gap in r²SCAN was typically 45 to 65% narrower than HSE06's, which may itself be too wide."]}, "run_times": {"this_property": ["Drawing of randomly displaced supercells: 1 s on 4 vCPUs (AMD EPYC).", "r²SCAN single point, 122 runs: from 7 s (52 atoms, 2×2×2 k-mesh) to 27 s (65 atoms, 8 k-points) on 16 vCPUs, summing to 29 min.", "r²SCAN single point, 24 runs (39 atoms, 12 k-points): 29 to 36 s each on 4 vCPUs (Intel Xeon), summing to 13 min.", "r²SCAN DFPT permittivity and Born charges with their ground state (13 atoms, 120 k-points, further k-points of its own for the field's response): 1.9 min on 16 vCPUs (Intel Xeon).", "phono3py and FourPhonon, phonon Boltzmann transport with three-phonon scattering and randomly sampled four-phonon processes, after a fit of force constants to given forces (13 atoms, 567 three-phonon q-points): 7.5 min on 16 vCPUs (AMD EPYC).", "Together these used 11 vCPU-hours."]}}